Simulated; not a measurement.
{"formula": "K2Cd(N3)4", "space_group": "C2/m", "property": "electronic permittivity and Born charges", "method": {"name": "HSE06 perturbation theory, with the ions held, on the structure from r²SCAN", "program": "dft", "known_error": "In our tests of HSE06 on 19 crystals without moments, the electronic permittivity was typically 2% from the measured one, and at worst 35% too low."}, "notes": ["The indices and the reflectance, at normal incidence, hold well below the gap and above the vibrations, and the polarisability is by Clausius and Mossotti's relation. A single permittivity is a mean over directions, and the single index and the reflectance follow from the mean electronic permittivity. The principal indices are listed lowest first, and the birefringence is their spread.", "Tensors have x along a and y in the plane of a and b, and a Born tensor is that of the atom at its site's listed position, with a row for each direction of the field. An element's sites are numbered in the structure's order.", "The structure's stability wasn't tested in HSE06.", "The remaining notes are on the crystal's structure and ground state.", "r²SCAN makes azides too stable beside N₂. So an azide can seem stable though the real one would release energy by giving off N₂.", "The gap in r²SCAN is typically 20 to 30% too narrow, by our tests."], "structure": {"cell": {"a": 14.357, "b": 3.804, "c": 8.775, "beta": 93.16}, "sites": [["K", "4i", 0.346, 0, 0.3263], ["Cd", "2a", 0, 0, 0], ["N", "4i", 0.0022, 0, 0.7345], ["N", "4i", 0.0676, 0, 0.3447], ["N", "4i", 0.1347, 0, 0.4255], ["N", "4i", 0.2541, 0, 0.851], ["N", "4i", 0.3256, 0, 0.9178], ["N", "4i", 0.3987, 0, 0.9894]], "relaxed_in": "r²SCAN", "starting_structure": "a calculated one from the Materials Project"}, "values": {"electronic_permittivity": 2.61, "refractive_index": 1.62, "principal_refractive_indices": [1.451, 1.459, 1.899], "birefringence": 0.448, "reflectance_below_the_gap": 0.056, "electronic_polarisability_Å3_per_formula_unit": 20.0, "electronic_permittivity_tensor": [[3.11, 0, 0.71], [0, 2.13, 0], [0.71, 0, 2.6]], "born_charges_e": [{"site": "K", "mean": 1.33, "tensor": [[1.43, 0, 0.32], [0, 1.15, 0], [0.21, 0, 1.41]]}, {"site": "Cd", "mean": 2.63, "tensor": [[2.77, 0, 0.56], [0, 2.54, 0], [0.43, 0, 2.59]]}, {"site": "N1", "mean": -1.34, "tensor": [[-1.78, 0, -0.83], [0, -0.55, 0], [-1.16, 0, -1.68]]}, {"site": "N2", "mean": 1.14, "tensor": [[2.05, 0, 1.51], [0, -0.02, 0], [2.18, 0, 1.4]]}, {"site": "N3", "mean": -1.11, "tensor": [[-1.51, 0, -0.94], [0, -0.42, 0], [-1.16, 0, -1.39]]}, {"site": "N4", "mean": -1.1, "tensor": [[-2.1, 0, -1.03], [0, -0.36, 0], [-0.85, 0, -0.83]]}, {"site": "N5", "mean": 1.25, "tensor": [[3.05, 0, 1.67], [0, -0.13, 0], [1.34, 0, 0.84]]}, {"site": "N6", "mean": -1.5, "tensor": [[-2.54, 0, -0.99], [0, -0.94, 0], [-0.77, 0, -1.03]]}]}, "ground_state": {"method": "r²SCAN", "program": "dft", "energy_above_hull_meV_per_atom": 208, "magnetic_order": "none"}, "run_times": {"this_property": ["HSE06 single point (15 atoms, 12 k-points): 10 s on 16 vCPUs (AMD EPYC).", "HSE06 DFPT permittivity and Born charges with their ground state (15 atoms, 12 k-points, further k-points of its own for the field's response): 39 s on 16 vCPUs (AMD EPYC).", "Together these used 13 vCPU-minutes."]}}